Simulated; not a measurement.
{"formula": "ScAuIn2", "space_group": "I4/mmm", "property": "Bader charges", "method": {"name": "r²SCAN, with Bader's analysis of the density", "program": "our DFT code", "known_error": "In our tests on over 100 crystals, our DFT code's and VASP's mean charges of an element differed by 0.01 e in the median, and by about 0.3 e at most, in perchlorates, where our DFT code's match a calculation with all the electrons."}, "notes": ["Sites are numbered by element in the order of the structure's list, and are given only where an element's atoms differ by 0.05 e or more.", "A Bader charge is not an oxidation state: in a salt it's usually smaller, and in an alloy it also counts how the atoms share the space.", "Our own script averages the atoms' charges, and gives any maximum of the density on a bond between two like atoms of a non-metal or metalloid to those atoms.", "Electrons between the atoms, as in an electride, count as an atom's unless the density has a maximum there.", "The values leave out spin–orbit coupling."], "values": {"mean_charges_e": {"Sc": 1.51, "Au": -1.11, "In": -0.2}, "charges_of_unlike_sites_e": {"In1": -0.48, "In2": 0.08}, "mean_basin_volumes_Å3": {"Sc": 12.1, "Au": 24.2, "In": 23.9}}, "structure": {"cell": {"a": 4.563, "c": 16.142}, "sites": [["Sc", "4e", 0, 0, 0.1331], ["Au", "4d", 0, 0.5, 0.25], ["In", "4c", 0, 0.5, 0], ["In", "4e", 0, 0, 0.3576]], "relaxed_in": "r²SCAN", "starting_structure": "a calculated one from the Alexandria database"}, "ground_state": {"method": "r²SCAN", "program": "our DFT code", "energy_above_hull_meV_per_atom": 41, "magnetic_order": "none"}, "run_times": {"this_property": ["Our DFT code, r²SCAN single point with Bader charges (8 atoms, 512 k-points): 20 s on 4 vCPUs (AMD EPYC)."]}}